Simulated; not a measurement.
{"formula": "CsMnP", "space_group": "P4/nmm", "property": "altermagnetism and spin splitting", "method": {"name": "r²SCAN+rVV10", "program": "dft", "known_error": "Its classing of a given order agreed with a second analysis for all 137 antiferromagnets in our tests, so it is as sure as the calculated order and structure."}, "notes": ["In the calculated order, spins are opposed in all of the Mn–Mn pairs at 2.99 Å and in none at 4.22 Å. The real crystal's pattern can be another.", "The remaining notes are on the crystal's structure and ground state.", "Without a U, the gap in r²SCAN+rVV10 of a compound with moments on an open d shell can be several times too narrow.", "r²SCAN+rVV10 can choose the wrong magnetic order, or give one to a crystal that really has none."], "values": {"is_altermagnet": false, "largest_spin_moment_within_a_sphere_μB": 3.88}, "measured": ["Measured: ordered moment 3.55 μB (powder, for Mn, 5 K, neutron diffraction)."], "structure": {"origin_choice": 2, "cell": {"a": 4.222, "c": 8.854}, "sites": [["Cs", "2c", 0.25, 0.25, 0.3483], ["Mn", "2a", 0.75, 0.25, 0], ["P", "2c", 0.25, 0.25, 0.8519]], "relaxed_in": "r²SCAN+rVV10", "starting_structure": "a measured one from the Crystallography Open Database"}, "ground_state": {"method": "r²SCAN+rVV10", "program": "dft", "energy_above_hull_meV_per_atom": 0, "magnetic_order": "antiferromagnetic"}, "notes_on_the_results": {"notes": ["It isn't an altermagnet, since a translation takes one spin's atoms to the other's, which makes the two spins' bands the same at every k-point. None of the orders that were searched is one."]}}